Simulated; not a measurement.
{"formula": "BaCeO3", "space_group": "R-3c", "property": "orbital make-up of the electronic states", "method": {"name": "r²SCAN, with Löwdin's projections of the states", "program": "our DFT code", "known_error": "In our tests on 61 crystals, our DFT code and VASP agreed within 0.05 eV on a centre and 1 point on a share nine times in ten, but another choice of orbitals often changes a share by 10 to 60% of itself, and typically moves a centre by 0.1 eV, or by 0.3 for an early metal's d and 0.7 for a metal's p."}, "notes": ["Our DFT code projects the states on free atoms' orbitals, made orthogonal by Löwdin's method, and our own script averages over energy, so counts and shares are approximate.", "A shell's centre is the mean energy of the middle 80% of its filled states, over all its element's atoms, and its marks are the means around their 10% and 90% points. Its count includes its share of the bonds, so a formally empty shell has one too.", "What a shell has below the lowest energy that is counted, as in the 2s bands of N, O and F, is left out, so its count can be short.", "Energies are from the valence-band top, and states are counted down to −12 eV, or −17 for Ba 5p. A shell may have gaps between its marks, so its centre is a mean and needn't be a level. Weight in a distant band can pull a mark far out, and the centre too.", "The shares of the highest filled and the lowest empty state are means over any states that are degenerate with them. Those within 0.3 eV can differ, since a flatter band nearby can outweigh that state.", "The rest of the states lies in shells that aren't named, such as most elements' outer s, or in no orbital, as between the atoms. Most metals' empty p shells aren't projected on, so their neighbours' counts and shares take in part of that weight.", "The empty d shell of Ba is projected on for the shares, and not for the counts.", "The d shells of Ba and Ce are wide enough to take in part of the neighbours' states, so their weight in the filled states can be too high.", "These states are calculated without spin–orbit coupling, which would split Ba 5p and Ce 4f.", "The remaining notes are on the crystal's structure and ground state.", "The gap in r²SCAN is typically 20 to 30% too narrow, by our tests."], "structure": {"cell": {"a": 6.273, "c": 15.116}, "sites": [["Ba", "6a", 0, 0, 0.25], ["Ce", "6b", 0, 0, 0], ["O", "18e", 0.4289, 0, 0.25]], "relaxed_in": "r²SCAN", "starting_structure": "a calculated one from the Materials Project"}, "values": {"filled_shells": {"Ba 5p": {"electrons_per_atom": 5.9, "centre_eV": -10.81, "lower_mark_eV": -11.0, "upper_mark_eV": -10.3}, "Ce 5d": {"electrons_per_atom": 1.5, "centre_eV": -2.22, "lower_mark_eV": -4.1, "upper_mark_eV": -1.4}, "Ce 4f": {"electrons_per_atom": 0.9, "centre_eV": -0.93, "lower_mark_eV": -1.9, "upper_mark_eV": -0.2}, "O 2p": {"electrons_per_atom": 4.9, "centre_eV": -1.38, "lower_mark_eV": -2.6, "upper_mark_eV": -0.4}}, "shares_within_0.3_eV_of_the_valence_band_top_percent": {"O 2p": 74, "Ce 4f": 16, "Ba 5d": 1, "Ce 5d": 1, "the rest": 9}, "shares_within_0.3_eV_of_the_conduction_band_bottom_percent": {"Ce 4f": 98, "O 2p": 1, "Ba 5d": 1}, "shares_of_the_highest_filled_state_percent": {"O 2p": 78, "Ce 4f": 10, "Ba 5d": 1, "the rest": 11}, "shares_of_the_lowest_empty_state_percent": {"Ce 4f": 100}}, "ground_state": {"method": "r²SCAN", "program": "our DFT code", "energy_above_hull_meV_per_atom": 0, "magnetic_order": "none"}, "notes_on_the_results": {"notes": ["The highest energy at which Ba 5p holds most of the states is −10.61 eV, and the next band begins 7.45 eV above that."]}, "run_times": {"this_property": ["Our DFT code, r²SCAN single point with density of states, 2 runs (10 atoms, 5×5×5 k-mesh, 11×11×11 k-mesh for the density of states): 15 s each on 16 vCPUs (AMD EPYC).", "Of these, the runs added for the analysis of the shells (methods run: r²SCAN) used 4.0 vCPU-minutes.", "Of these, the runs added for the analysis of the band edges (methods run: r²SCAN) used 4.0 vCPU-minutes.", "A calculation may also rest on runs that weren't added for it."]}}